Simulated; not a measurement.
{"property": "formation energy and charge levels of a defect in a 2D semiconductor or insulator", "host": "monolayer ZrSe₂ (1T)", "formula": "ZrSe2", "defect": "Cr on a site of Zr", "symbol": "Cr_Zr", "series": ["Atoms on a site of Zr, in monolayer ZrSe₂, with what is put in changing", "Monolayers with Cr on the site of a cation, with the host changing"], "method": "Plane-wave PAW DFT in our DFT code, on a free-standing monolayer that repeats only in its plane, with no symmetry and no vibrations. r²SCAN+rVV10 made 80 rough relaxations in a cell of 36 sites at one k-point, from different sites, remade bonds, random moves and net spins, and from the lowest neutral shapes among 120 relaxations in the learned potential PET-MAD and in another. r²SCAN+rVV10 relaxed the lowest few at each charge in the main cell of 108 sites at Γ, and HSE06, which has no dispersion here, relaxed the lowest few of those, and each charge's shape at the next. r²SCAN+rVV10 also tried HSE06's lowest. rev-vdW-DF2 relaxed only r²SCAN+rVV10's lowest, or failing that HSE06's. Each of these three functionals has its own lattice, which is held. Forces were brought under 0.025 eV/Å. The charges from −2 to +2 were tried. The screened hybrid is a single point on HSE06's structure. It is r²SCAN with a share of exact exchange that follows the sheet's calculated screening, from 7% at short range to 100% at long range. Spin–orbit coupling is only in the values that name it, which are single points with any moment along the normal. Each listed charge's lowest state in the main cell was tested by our DFT code's search for lower electronic states. A charged cell is corrected to a lone defect by our own form of the dielectric-slab correction (after Komsa and others, Phys. Rev. X 4, 031044), with r²SCAN+rVV10's static polarisabilities and the far atoms' potentials.", "lab_check_and_known_error": "This kind missed its lab check for levels, sites and ionisation energies, and passed it for the type of doping. The levels were measured by tunnelling in Mo and W dichalcogenides on substrates, while these sheets are free, and are themselves uncertain by 0.1 to 0.35 eV. With spin–orbit shifts added, HSE06's one-electron levels missed 21 measured depths by 0.30 eV on average (14% of the gap, against a mark of 10%), mostly by being shallower, and ordered 87% of clearly different pairs rightly. Its charge transition levels missed 12 by 0.29 eV (15%), the screened hybrid's by 0.27 (14%), and both ordered only 55% rightly. HSE06 had the measured type of doping in 24 of 26 cases, and the site, shape or spin in 10 of 14, some of them measured on thicker crystals, and two hosts' ionisation energies missed by 3% on average. Before doubtful measurements were set aside those were 25 of 29, 10 of 15 and, for three hosts, 6%. No formation energy was checked against a measurement. In r²SCAN+rVV10, and mostly in Mo and W dichalcogenides, a cell about twice as large moved formation energies and levels by 0.02 eV on average (under 1% of the mean energy or gap), though a shallow carrier's can move by 0.2. In that functional VASP repeated 49 formation energies to 0.02 eV on average (0.7% of their mean size), and 99 levels to under 0.01 eV (0.3% of the gap). In 59 cases from across this kind, a search with three times the starts found an HSE06 state that was over 0.1 eV lower (4% of a typical gap) at 10 of 195 charges, by up to 0.85 eV, though at none in a Mo or W dichalcogenide.", "definitions": "A defect counts as named while its guests stay near their sites and no other atom leaves its own by most of a bond. Other defects of the same atoms, such as swaps, weren't searched in full. Charge transition levels are thermodynamic, between the lowest shapes and spins found at each charge, and include the weakly screened energy of charging a sheet in vacuum. Of the band gaps, only the screened hybrid's and G₀W₀'s have that energy too, so a level just beyond another method's edge (a negative depth) can be inside a free sheet's gap. The screened hybrid's depths can be a few tenths of an eV too large, as its gap is mostly wider than G₀W₀'s and lacks spin–orbit coupling. A substrate or a dielectric would narrow the gap, and make donors and acceptors shallower. A carrier spreads over the cell if its mean weight on the outer half of the atoms is over 60% of that on all. A charge that is only such a carrier isn't counted, and a method that doesn't hold a charge has no value for its levels. A defect that is positive at mid-gap acts as a donor, and one that is negative as an acceptor, while a neutral one may still be a deep trap. There two charges are given where a level lies within 0.1 eV, and a neutral defect's spread carrier counts as given up. The screening length is 2π times the in-plane polarisability. One-electron levels are Kohn–Sham eigenvalues above that method's valence band, aligned by the far atoms with no charge correction. They're among the ten bands on either side of the last filled one, less those that spread over the cell. Without spin or spin–orbit coupling each holds two electrons. HSE06's solid reservoirs have r²SCAN+rVV10's cells, which are scaled to its own minimum unless they hold layers, chains or molecules. In a limit that is rich in one of the host's elements, the monolayer sets the other's, and no further compound is considered. A method in which the monolayer is unstable against its elements has no such limits. Heights count from the bent sheet, and nearest atoms are in Å from the defect's middle, with z along the normal. Moments are Hirshfeld's. A small v is a vacancy.", "notes": ["The functionals differ over magnetic metals, and HSE06 suits them least, so formation energies from metallic Cr are less sure, though the levels don't rest on that. In HSE06, r²SCAN+rVV10 and rev-vdW-DF2 that metal has 3.2, 2.4 and 0.7 μB, and a cohesion of 2.8, 3.7 and 4.3 eV an atom.", "Cr_Zr(0) has another spin within 0.05 eV in HSE06, so its spin is undecided.", "Cr_Zr(0) has opposed moments in HSE06, which favours them, so it may be a broken-symmetry stand-in for the true spin state. Its largest moment is 3.1 μB there, and 3.0 in r²SCAN+rVV10.", "At the charge +2, r²SCAN+rVV10 didn't hold a further hole at the defect.", "At the charge +1, r²SCAN+rVV10 didn't hold a further hole at the defect.", "At the charge -2, HSE06 didn't hold a further electron at the defect."], "host_values": {"lattice_constants_Å": {"HSE06": [3.792], "r²SCAN+rVV10": [3.793], "rev-vdW-DF2": [3.777]}, "bonds_in_HSE06_Å": {"Zr–Se": [2.69]}, "band_gap_eV": {"HSE06": 1.21, "screened hybrid": 1.82, "r²SCAN+rVV10": 0.84, "rev-vdW-DF2": 0.46, "r²SCAN+rVV10 with spin–orbit coupling": 0.69, "G₀W₀ from r²SCAN, on HSE06's structure": 1.74}, "valence_band_from_the_vacuum_eV": {"HSE06": -6.18, "screened hybrid": -6.5, "r²SCAN+rVV10": -5.99, "rev-vdW-DF2": -5.76, "r²SCAN+rVV10 with spin–orbit coupling": -5.83}, "static_screening_length_in_r²SCAN+rVV10_Å": 169.1, "carriers_trapped_by_the_perfect_sheet": {"about": "In the same cells and methods, the sheet with no defect was searched for a pair of holes or of electrons that traps itself, from joined atoms and broken bonds, and in HSE06 for a single carrier, from a few distortions. A positive depth means that they are lower trapped than in the band, and a negative one that the state is metastable. No barrier to trapping was calculated, and none of this was checked against a measurement.", "states": [{"carriers": "two holes", "structure_in_HSE06": "Of the host's atoms, these have drawn together: Se–Se from 3.79 to 2.39 Å. Of the host's atoms, these have drawn apart: Se–Zr from 2.69 to 3.69 Å (×2). The sheet bends by 0.3 Å across the cell.", "transition": "(+2/0)", "above_the_valence_band_eV": {"HSE06": -0.48, "screened hybrid": -0.25, "r²SCAN+rVV10": -0.73}}]}, "formation_energy_eV_per_formula_unit": {"HSE06": -4.71, "r²SCAN+rVV10": -4.49, "rev-vdW-DF2": -3.9}}, "formation_energy_when_neutral_eV": {"caution": "Some of these results are doubtful; see the notes after them.", "from bcc Cr and hcp Zr": {"HSE06": 3.19, "r²SCAN+rVV10": 3.12, "rev-vdW-DF2": 3.1}, "on the two limits": "They are lower bounds, since a guest's own compounds with the host's elements may form first, which can raise them by several eV.", "Zr-rich, with Cr from bcc Cr": {"HSE06": 3.19, "r²SCAN+rVV10": 3.12, "rev-vdW-DF2": 3.1}, "Se-rich, with Cr from bcc Cr": {"HSE06": -1.51, "r²SCAN+rVV10": -1.37, "rev-vdW-DF2": -0.79}, "notes_on_the_results": {"caution": ["A carrier spreads over the cell, so this value depends on the cell's size. In r²SCAN+rVV10 it moves by +0.23 eV from Γ to the zone's boundary."]}}, "charge_with_the_Fermi_level_at_mid_gap": {"HSE06": "-1", "screened hybrid": "-1", "r²SCAN+rVV10": "-1", "rev-vdW-DF2": "-1"}, "charges_stable_within_the_gap": {"HSE06": [0, -1], "screened hybrid": [0, -1]}, "charge_transition_levels": [{"transition": "(0/-1)", "caution": "Some of these results are doubtful; see the notes after them.", "from_the_vacuum_eV": {"HSE06": -5.99, "screened hybrid": -5.99, "r²SCAN+rVV10": -5.83, "rev-vdW-DF2": -5.61, "r²SCAN+rVV10 with spin–orbit coupling": -5.68}, "above_the_valence_band_eV": {"HSE06": 0.19, "screened hybrid": 0.5, "r²SCAN+rVV10": 0.16, "rev-vdW-DF2": 0.16, "r²SCAN+rVV10 with spin–orbit coupling": 0.15}, "below_the_conduction_band_eV": {"HSE06": 1.01, "screened hybrid": 1.32, "r²SCAN+rVV10": 0.68, "rev-vdW-DF2": 0.3, "r²SCAN+rVV10 with spin–orbit coupling": 0.54}, "notes_on_the_results": {"caution": ["A carrier spreads over the cell, so this is a shallow, band-like level whose depth is mostly set by the cell's size, above all in the screened hybrid. In r²SCAN+rVV10 it moves by -0.20 eV from Γ to the zone's boundary."]}}], "agreement_of_the_methods": "HSE06, r²SCAN+rVV10 and rev-vdW-DF2 agree on the sign of the formation energy from the elements, and span 0.09 eV, or 3% of the largest. HSE06, screened hybrid, r²SCAN+rVV10 and rev-vdW-DF2 agree on its charge at mid-gap. From the vacuum, the 4 functionals' (0/-1) levels span 0.38 eV, or 31% of HSE06's gap.", "states": [{"charge": 0, "method": "HSE06", "net_spin_μB": 2, "structure": "One Cr lies on a site of Zr, with 6 Se at 2.60 Å and 6 Zr at 3.71 Å.", "largest_moments_μB": ["Cr 3.10"], "Bader_charges_e": ["Cr +1.27"], "holes_spread_over_the_cell": 1, "one_electron_levels_in_the_gap_eV": {"HSE06": [], "r²SCAN+rVV10 with spin–orbit coupling": []}, "nearest_atoms": ["Cr 0.00 0.00 0.00", "Se 0.00 -2.09 -1.53", "Se 1.81 1.05 -1.54", "Se 0.00 2.10 1.53", "Se -1.81 -1.05 1.53", "Se 1.82 -1.05 1.53", "Se -1.82 1.05 -1.53", "Zr -1.85 3.21 0.00", "Zr 1.85 -3.21 0.00", "Zr 3.71 0.00 0.00", "Zr 1.85 3.21 0.00", "Zr -1.86 -3.21 0.00", "Zr -3.71 0.00 0.00"], "next_states_found": [{"higher_by_eV": {"HSE06": 0.01}, "net_spin_μB": 4, "structure": "One Cr lies on a site of Zr, with 6 Se at 2.60 Å and 6 Zr at 3.71 Å."}]}, {"charge": -1, "method": "HSE06", "net_spin_μB": 3, "structure": "One Cr lies on a site of Zr, with 6 Se at 2.60 Å and 6 Zr at 3.71 Å.", "largest_moments_μB": ["Cr 3.09"], "Bader_charges_e": ["Cr +1.28"], "one_electron_levels_in_the_gap_eV": {"HSE06": [], "r²SCAN+rVV10 with spin–orbit coupling": []}, "charge_correction_eV": 0.42, "nearest_atoms": ["Cr 0.00 0.00 -0.01", "Se 1.81 -1.05 1.53", "Se -1.82 -1.05 1.52", "Se 0.00 2.10 1.53", "Se 1.82 1.05 -1.54", "Se 0.00 -2.10 -1.54", "Se -1.82 1.05 -1.54", "Zr -1.85 3.21 0.00", "Zr -1.86 -3.21 -0.01", "Zr 1.85 3.21 0.00", "Zr 1.85 -3.21 0.00", "Zr 3.71 0.00 0.00", "Zr -3.71 0.00 -0.01"]}], "lowest_neutral_shapes_of_the_search": [{"method": "r²SCAN+rVV10, roughly, in the small cell", "above_the_lowest_eV": 0.0, "net_spin_μB": 2, "structure": "One Cr lies on a site of Zr, with 6 Se at 2.58 (×5) and 2.59 Å and 6 Zr at 3.73 (×3) and 3.74 (×3) Å."}, {"method": "r²SCAN+rVV10, roughly, in the small cell", "above_the_lowest_eV": 1.85, "net_spin_μB": 6, "structure": "One Cr lies 0.14 Å sideways from a site of Zr, with 6 Se at 2.54 (×3), 2.56 (×2) and 2.58 Å and 3 Zr at 3.61, 3.69 and 3.75 Å."}], "run_times": ["r²SCAN+rVV10 single point in our DFT code (36 atoms): 15 s on 4 vCPUs (AMD EPYC).", "r²SCAN+rVV10 rough relaxations of the search, up to eight in turn, in our DFT code, 19 runs (36 atoms): 53 to 2,123 s each on 4 vCPUs (AMD EPYC, Intel Xeon).", "relaxations with a learned potential, and not DFT (36 atoms): 8 s on one shared H100.", "relaxations with the learned potential PET-MAD, and not DFT (36 atoms): 67 s on 16 vCPUs (Intel Xeon).", "r²SCAN+rVV10 single point in our DFT code, 4 runs (108 atoms): 42 to 319 s each on 16 vCPUs (AMD EPYC, Intel Xeon).", "r²SCAN+rVV10 relaxation in our DFT code, 10 runs (108 atoms): 172 to 886 s each on 16 vCPUs (AMD EPYC, AMD EPYC 9755, Intel Xeon, Intel Xeon 6975P-C).", "HSE06 single point in our DFT code (108 atoms): 16 s on one H200.", "HSE06 relaxation in our DFT code, 5 runs (108 atoms): 19 to 38 s each on one H100.", "HSE06 search for a lower electronic state in our DFT code, 2 runs (108 atoms): 50 to 107 s each on one H100.", "r²SCAN+rVV10 search for a lower electronic state in our DFT code, 2 runs (108 atoms): 1,021 to 1,055 s each on 16 vCPUs (Intel Xeon).", "screened hybrid single point in our DFT code (108 atoms): 32 s on one H200.", "screened hybrid single point with a search for a lower electronic state in our DFT code, 2 runs (108 atoms): 109 to 206 s each on one H100.", "rev-vdW-DF2 single point in our DFT code (108 atoms): 57 s on 16 vCPUs (AMD EPYC).", "rev-vdW-DF2 relaxation with a search for a lower electronic state in our DFT code, 2 runs (108 atoms): 219 to 569 s each on 16 vCPUs (AMD EPYC, Intel Xeon).", "r²SCAN+rVV10 spin–orbit single point in our DFT code (108 atoms): 15 s on one H200.", "r²SCAN+rVV10 spin–orbit single point with a search for a lower electronic state in our DFT code, 2 runs (108 atoms): 37 to 51 s each on one H100."]}